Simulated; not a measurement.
{"formula": "Na2LiPuCl6", "space_group": "R3", "property": "band gap", "method": {"name": "HSE06, without phonons or spin–orbit coupling", "program": "dft", "known_error": "We have no test on such magnets, and in our tests on four magnetic dioxides of actinides HSE06 missed the measured gap by 0.3 eV on average."}, "notes": ["The least direct gap is taken within one spin.", "Spin–orbit coupling, which is left out, splits a partly filled f shell, and may change this gap markedly.", "Coordinates of k are in the reciprocal axes of the conventional cell.", "The remaining notes are on the crystal's structure and ground state.", "A partly filled 5f shell has several states in r²SCAN, and a calculation can end in one that is up to 0.1 eV per atom above the lowest, with another gap and another ranking of the magnetic orders.", "r²SCAN puts the filled 5f levels of plutonium too high and the empty ones too low, so the real gap may be much wider than r²SCAN's, as it was by 1.5 to 2 eV in our tests of three dioxides.", "r²SCAN+rVV10 can choose the wrong magnetic order, or give one to a crystal that really has none."], "caution": "The crystal's structure or ground state is in some doubt; see the notes after the results.", "structure": {"cell": {"a": 6.827, "c": 18.342}, "sites": [["Na", "3a", 0, 0, 0], ["Na", "3a", 0, 0, 0.4979], ["Li", "3a", 0, 0, 0.2022], ["Pu", "3a", 0, 0, 0.6974], ["Cl", "9b", 0.0348, 0.6929, 0.2698], ["Cl", "9b", 0.0436, 0.3581, 0.7737]], "relaxed_in": "r²SCAN+rVV10", "starting_structure": "a calculated one from the Alexandria database"}, "values": {"band_gap_eV": 3.7, "gap_type": "indirect, but nearly direct", "valence_top_at": "Γ", "conduction_bottom_at": "zone-boundary point k = (0.5, 0, 0.5)", "least_direct_gap_eV": 3.71, "least_direct_gap_at": "zone-boundary point k = (0.5, 0, 0.5)", "band_gap_with_spin_orbit_eV": null}, "ground_state": {"method": "r²SCAN+rVV10", "program": "dft", "energy_above_hull_meV_per_atom": 47, "band_gap_eV": 1.14, "band_gap_with_spin_orbit_eV": 0.98, "magnetic_order": "ferromagnetic", "kind_of_order_is_decided_in_this_method": false}, "notes_on_the_results": {"notes": ["Both edges belong to the majority spin.", "HSE06 with spin–orbit coupling isn't set up here for magnets. The change that the coupling makes in r²SCAN+rVV10 would leave a gap of 3.54 eV, but what it does to this partly filled shell there needn't hold in HSE06.", "The remaining notes are on the crystal's structure and ground state.", "The ground state's moments on plutonium are the spins alone, without the orbital moments that spin–orbit coupling brings. The real moments on plutonium, and their order, may be quite different, or they may vanish.", "The magnetic order is undecided, since the lowest states are too close to rank with confidence.", "A distortion to a lower symmetry strains the crystal by up to 0.2% and shifts atoms by up to 0.02 Å, which is averaged out in the structure that is given."]}, "run_times": {"this_property": ["HSE06 single point with band energies, 2 runs (10 atoms, 3×3×3 k-mesh, bands at 7 k-points, spin-polarised): 5.8 to 8.3 min each on 16 vCPUs (Intel Xeon).", "PBEsol+U single point, 2 runs (10 atoms, 12 k-points, spin-polarised): 18 to 82 s each on 4 vCPUs (Intel Xeon).", "PBEsol+U search for the lowest filling of the orbitals (10 atoms, 12 k-points, spin-polarised, light settings): 63 s on 4 vCPUs (Intel Xeon).", "Together these used 4.0 vCPU-hours."]}}